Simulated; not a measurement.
{"property": "segregation of a dopant, solute or vacancy to a planar fault", "host": "Rh", "host_structure": "fcc", "fault": "intrinsic stacking fault on (1 1 1)", "guest": "Co on a site of Rh", "series": ["Guests on sites of Rh at the intrinsic stacking fault on (1 1 1) in fcc Rh"], "definition": "A segregation energy is that of the cell with the guest at a site, less that with it at the reference, 12.1 Å from the fault's middle. A negative one means that the fault binds the guest.", "method": "r²SCAN, with plane waves and PAW, in a fixed periodic cell of 132 sites, in which the faults lie 24 Å apart and the guest 9.3 Å from its images. The learned potential PET-MAD, which knows no charge, relaxed 15 starts, with the guest or its neighbours pushed off each site. r²SCAN relaxed every atom, from each ideal site, keeping each start's symmetry. The plane waves faded out smoothly about a cutoff of 510 eV, with Gaussian smearing of 0.2 eV, and energies are taken to zero width. It was relaxed on 4×4×1 k-points, and its energy is on 7×7×2. The DFT code's search for lower electronic states ran on each final structure, on the coarser mesh, and included magnetic ones. PBEsol and RPBE repeated the main sites as single points on r²SCAN's structures, at 390 and 390 eV. The structures were scaled by 0.995 for PBEsol and 1.014 for RPBE, which brings the pure host to that functional's own volume. There is no spin–orbit coupling, and no vibration or temperature. Neighbours are listed out to 3.28 Å, or to 1.22 times the nearest one's distance if that is more.", "known_errors": "No segregation energy has been checked directly. The changes that they imply in an intrinsic fault's energy missed their check against four measured alloys of Cu and Ag, with 5 to 10% of solute: all fell, as measured, but the median error was 75% (8 mJ/m²), and the three of Cu fell too far. Wider or longer cells, or denser k-meshes, moved the energies of ten substitutional solutes in nonmagnetic elemental metals by 0.005 eV (5%) on average, and at most by 0.02. Larger cells weren't tried in compounds. A search with three times the starts and no symmetry changed one of 13 cases drawn at random, none of them an interstitial, by over 0.01 eV. That was Ni in TiN, by 0.06, which can leave its site in several directions. A metal's expansion is an estimate, corrected by the finer mesh's stress and a guessed stiffness, and can differ by 0.05 Å from its relaxed structure's.", "doubts": ["Some of these results are doubtful; see the notes after them."], "segregation_energy_on_the_site_nearest_the_fault's_middle_eV": {"r2SCAN": -0.124, "PBEsol": -0.097, "RPBE": -0.098}, "agreement": "The methods agree on the sign. They span 0.027, or 25% of their mean size.", "sites": [{"height_ang": -1.11, "segregation_energy_eV": {"r2SCAN": -0.124, "PBEsol": -0.097, "RPBE": -0.098}, "r2SCAN": {"without_the_guest": {"stacking": "hexagonal", "neighbours_ang": "9 Rh at 2.687, 3 Rh at 2.702", "bader_charge_e": -0.01}, "neighbours_ang": "3 Rh at 2.653, 9 Rh at 2.667", "move_off_the_site_ang": 0.02, "bader_charge_e": 0.49, "moment_muB": 2.22, "segregation_on_the_coarser_mesh_eV": -0.212}}, {"height_ang": -3.3, "segregation_energy_eV": {"r2SCAN": -0.066, "PBEsol": -0.042, "RPBE": -0.047}, "r2SCAN": {"without_the_guest": {"stacking": "cubic", "neighbours_ang": "6 Rh at 2.684, 6 Rh at 2.688", "bader_charge_e": 0.01}, "neighbours_ang": "3 Rh at 2.653, 6 Rh at 2.660, 3 Rh at 2.673", "move_off_the_site_ang": 0.01, "bader_charge_e": 0.5, "moment_muB": 2.17, "segregation_on_the_coarser_mesh_eV": -0.099}}, {"height_ang": -5.49, "segregation_energy_eV": {"r2SCAN": 0.004}, "r2SCAN": {"without_the_guest": {"stacking": "cubic", "neighbours_ang": "3 Rh at 2.683, 9 Rh at 2.688", "bader_charge_e": 0.0}, "neighbours_ang": "9 Rh at 2.665, 3 Rh at 2.669", "move_off_the_site_ang": 0.0, "bader_charge_e": 0.49, "moment_muB": 2.13, "segregation_on_the_coarser_mesh_eV": 0.008}}, {"height_ang": -9.88, "segregation_energy_eV": {"r2SCAN": -0.001}, "r2SCAN": {"without_the_guest": {"stacking": "cubic", "neighbours_ang": "12 Rh at 2.688", "bader_charge_e": 0.0}, "neighbours_ang": "12 Rh at 2.666", "move_off_the_site_ang": 0.0, "bader_charge_e": 0.49, "moment_muB": 2.14, "segregation_on_the_coarser_mesh_eV": -0.011}}, {"height_ang": 12.07, "role": "the reference", "stands_at_eV": 0.0, "r2SCAN": {"without_the_guest": {"stacking": "cubic", "neighbours_ang": "12 Rh at 2.688", "bader_charge_e": 0.0}, "neighbours_ang": "12 Rh at 2.666", "move_off_the_site_ang": 0.0, "bader_charge_e": 0.49, "moment_muB": 2.14}}], "change_in_the_fault's_energy_for_each_percent_of_those_sites_mJ_per_m2": {"about": "It's an estimate for dilute guests spread at random, with no segregation. One part sums the energies on the 6 atomic planes of Rh nearest the fault, and is uncertain by about 0.8, from the reference alone. The other is from the fault's own stress, as each per cent changes the lattice by −0.046%, taken as alike along all axes.", "r2SCAN": -8.8, "its_parts": {"from_the_sites": -9.5, "from_the_lattice": 0.7}}, "relaxation_volume_at_the_reference_from_the_cell's_pressure_r2SCAN_ang3": -1.9, "clean_fault_r2SCAN": {"energy_mJ_per_m2": 248, "expansion_along_the_normal_ang": 0.0, "volume_for_each_site_ang3": 13.73}, "perfect_crystal_r2SCAN": {"space_group": "Fm-3m (225)", "unstrained_cell_to_which_the_indices_refer": {"a_ang": 3.801, "b_ang": 3.801, "c_ang": 3.801, "alpha": 90.0, "beta": 90.0, "gamma": 90.0}, "bulk_modulus_at_fixed_shape_and_sites_GPa": 281}, "structures_r2SCAN": {"about": "The atoms are those nearest the guest, in Å from it, with z along the fault's normal.", "cell_ang": [[8.063, -4.655, 0.0], [0.0, 9.311, 0.0], [0.0, 0.0, 24.144]], "at_a_height_of_-1.11_ang": ["Co 0.000 0.000 0.000", "Rh 1.334 0.770 2.160", "Rh 0.000 -1.541 2.160", "Rh -1.334 0.770 2.160", "Rh 1.329 2.311 -0.018", "Rh 2.666 -0.005 -0.018", "Rh -1.337 -2.306 -0.018", "Rh 1.337 -2.306 -0.018", "Rh -2.666 -0.005 -0.018", "Rh -1.329 2.311 -0.018", "Rh 1.329 0.767 -2.183", "Rh 0.000 -1.534 -2.183", "Rh -1.329 0.767 -2.183", "Rh -2.692 -1.554 2.187", "Rh 2.692 -1.554 2.187", "Rh 0.000 3.108 2.187", "Rh -2.685 -1.550 -2.205", "Rh 2.685 -1.550 -2.205", "Rh 0.000 3.101 -2.205", "Rh 0.000 0.000 4.364", "Rh 2.686 3.100 2.185", "Rh 4.028 0.776 2.185", "Rh -1.342 -3.876 2.185", "Rh 1.342 -3.876 2.185", "Rh -4.028 0.776 2.185", "Rh -2.686 3.100 2.185", "Rh 4.031 2.327 -0.018", "Rh 0.000 -4.654 -0.018", "Rh -4.031 2.327 -0.018", "Rh 2.686 3.100 -2.203"], "at_the_reference": ["Co 0.000 0.000 0.000", "Rh 1.333 2.308 0.000", "Rh 2.665 0.000 0.000", "Rh -1.333 -2.308 0.000", "Rh 1.333 -2.308 0.000", "Rh -2.665 0.000 0.000", "Rh -1.333 2.308 0.000", "Rh 1.333 0.769 -2.177", "Rh -1.333 -0.769 2.177", "Rh 1.333 -0.769 2.177", "Rh 0.000 -1.539 -2.177", "Rh 0.000 1.539 2.177", "Rh -1.333 0.769 -2.177", "Rh 2.685 1.550 2.189", "Rh -2.685 -1.550 -2.189", "Rh 0.000 -3.100 2.189", "Rh 2.685 -1.550 -2.189", "Rh -2.685 1.550 2.189", "Rh 0.000 3.100 -2.189", "Rh 1.342 0.775 4.383", "Rh -1.342 -0.775 -4.383", "Rh 0.000 -1.550 4.383", "Rh 1.342 -0.775 -4.383", "Rh -1.342 0.775 4.383", "Rh 0.000 1.550 -4.383", "Rh -4.030 -0.778 2.189", "Rh 2.689 3.101 -2.189", "Rh -2.689 -3.101 2.189", "Rh 4.030 0.778 -2.189", "Rh -1.341 -3.879 -2.189"]}, "notes_on_the_results": {"doubts": ["r²SCAN gave the host's atoms moments of up to 0.24 μB, though it isn't a magnet. It tends to overstate metals' magnetism."]}, "run_times": ["r²SCAN relaxation of the perfect crystal, in the DFT code (1 atoms): 13 s on 8 vCPUs (AMD EPYC).", "r²SCAN relaxation of a fault, with single points of it and of the perfect crystal, in the DFT code (11 atoms): 267 s on 16 vCPUs (AMD EPYC).", "a search of a guest's sites and forms on the learned potential PET-MAD (132 atoms): 51 s on 16 vCPUs (Intel Xeon).", "r²SCAN runs of the wide cell without a guest, in the DFT code, 2 runs (132 atoms): 106 to 260 s each on 16 vCPUs (AMD EPYC).", "r²SCAN relaxation and single point of a guest at one site, in the DFT code, 5 runs (132 atoms): 1,491 to 3,251 s each on 16 vCPUs (AMD EPYC).", "PBEsol search for the perfect crystal's volume, in the DFT code (1 atoms): 7 s on 8 vCPUs (AMD EPYC).", "PBEsol single points on r²SCAN's structures, in the DFT code, 3 runs (132 atoms): 767 to 1,030 s each on 16 vCPUs (Intel Xeon).", "RPBE search for the perfect crystal's volume, in the DFT code (1 atoms): 8 s on 8 vCPUs (AMD EPYC).", "RPBE single points on r²SCAN's structures, in the DFT code, 3 runs (132 atoms): 734 to 1,275 s each on 16 vCPUs (Intel Xeon)."]}